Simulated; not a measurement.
{"formula": "Na3Mg2MoO6", "space_group": "C2/m", "property": "band gap", "method": {"name": "HSE06, without phonons or spin–orbit coupling", "program": "dft", "known_error": "In our one test on a magnet of a 4d or 5d metal HSE06's gap was about 2 eV wider than the measured one, and in 44 magnetic insulators of 3d metals it missed by 0.7 eV on average."}, "notes": ["Whether the gap is direct is judged in the zone of the magnetic cell, which is twice as large as the crystal's primitive cell and folds its bands.", "An atomic sphere holds only a third to three quarters of a 4d or 5d ion's spin.", "The remaining notes are on the crystal's structure and ground state.", "The gap in r²SCAN+U may be too narrow, but a U on Mo or W can also open a gap in a crystal that is really a metal.", "r²SCAN+U can choose the wrong magnetic order, or give one to a crystal that really has none.", "A U can give moments to a compound with one d electron that really has none, as it does the metal SrVO₃, and VO₂, whose ions really pair."], "caution": "Some of these results are doubtful; see the notes after them.", "structure": {"cell": {"a": 5.252, "b": 9.266, "c": 5.607, "beta": 108.03}, "sites": [["Na", "2a", 0, 0, 0], ["Na", "4g", 0, 0.3266, 0], ["Mg", "4h", 0, 0.1709, 0.5], ["Mo", "2d", 0, 0.5, 0.5], ["O", "4i", 0.2575, 0, 0.6977], ["O", "8j", 0.2291, 0.3397, 0.7053]], "relaxed_in": "r²SCAN+U (U = 2.7 eV on Mo)", "starting_structure": "a calculated one from the Alexandria database"}, "values": {"band_gap_eV": 1.98, "gap_type": "indirect", "least_direct_gap_eV": 2.02, "sizes_of_the_largest_moments_within_atomic_spheres_μB": {"Mo": 0.53}}, "ground_state": {"method": "r²SCAN+U", "program": "dft", "energy_above_hull_meV_per_atom": 12, "band_gap_eV": 1.54, "magnetic_order": "antiferromagnetic"}, "notes_on_the_results": {"notes": ["HSE06 can hold up moments and open a false gap in a compound of a 4d or 5d metal that is really a metal, as many ruthenates and molybdates are."]}, "run_times": {"this_property": ["HSE06 single point with band energies, 2 runs (24 atoms, 30 k-points, bands at 8 k-points, spin-polarised): 59 to 66 s each on 16 vCPUs (Intel Xeon).", "PBEsol+U single point, 2 runs (24 atoms, 12 k-points, spin-polarised): 5 to 15 s each on 4 vCPUs.", "PBEsol+U search for the lowest filling of the orbitals (24 atoms, 12 k-points, spin-polarised, light settings): 87 s on 4 vCPUs (Intel Xeon).", "Together these used 40 vCPU-minutes."]}}